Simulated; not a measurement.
{"formula": "AuAsS4", "space_group": "P-1", "property": "effective masses", "method": {"name": "r²SCAN+rVV10 without spin–orbit coupling or phonons, as the bare bands' conductivity masses, averaged over each edge's carriers at 300 K", "program": "The DFT code and BoltzTraP2 26.3.1", "known_error": "In our tests against HSE06 with spin–orbit coupling, r²SCAN's mean masses were 8% off for the electrons of 12 semiconductors and 13% off for the holes of nine, which were mostly too light."}, "notes": ["A carrier's mass is the harmonic mean over directions.", "The distance to the next band is the least at one k-point, among the states within 0.1 eV of the edge.", "Spin–orbit coupling on its heavy atoms can change the masses markedly.", "Coordinates of k are in the reciprocal axes of the conventional cell.", "The remaining notes are on the crystal's structure and ground state.", "The gap in r²SCAN+rVV10 is typically 20 to 30% too narrow, by our tests."], "caution": "The crystal's structure or ground state is in some doubt; see the notes after the results.", "structure": {"cell": {"a": 5.784, "b": 7.129, "c": 7.986, "alpha": 77.35, "beta": 90.83, "gamma": 80.56}, "sites": [["Au", "1a", 0, 0, 0], ["Au", "1h", 0.5, 0.5, 0.5], ["As", "2i", 0.2186, 0.7371, 0.7477], ["S", "2i", 0.1064, 0.2509, 0.1194], ["S", "2i", 0.1883, 0.7654, 0.4708], ["S", "2i", 0.3332, 0.9794, 0.833], ["S", "2i", 0.4632, 0.4594, 0.7987]], "relaxed_in": "r²SCAN+rVV10", "starting_structure": "a calculated one from the Alexandria database"}, "values": {"electron_mass_mₑ": 1.0, "electron_masses_by_direction_mₑ": {"at 18° from [1−1−1]": 0.44, "at 15° from [1−11]": 1.6, "at 7° from [110]": 11}, "electron_density_of_states_mass_mₑ": 2.2, "effective_density_of_conduction_states_at_300_K_per_cm3": 8.1e+19, "conduction_bottom_at": "zone-boundary point k = (0.5, 0.5, 0)", "distance_to_the_next_conduction_band_eV": 0.3, "hole_mass_mₑ": 1.5, "hole_masses_by_direction_mₑ": {"at 20° from [101]": 1.2, "at 20° from [10−1]": 1.3, "at 20° from b": 2.6}, "hole_density_of_states_mass_mₑ": 1.4, "effective_density_of_valence_states_at_300_K_per_cm3": 4.4e+19, "valence_top_at": "zone-boundary point k = (0.5, 0, −0.5)", "distance_to_the_next_valence_band_eV": 0.44}, "ground_state": {"method": "r²SCAN+rVV10", "program": "dft", "energy_above_hull_meV_per_atom": 110, "magnetic_order": "none"}, "notes_on_the_results": {"notes": ["The remaining notes are on the crystal's structure and ground state.", "The crystal's relaxation moved far from the starting structure."]}, "run_times": {"this_property": ["r²SCAN+rVV10 single point with band energies, 5 runs (12 atoms, 36 k-points): from 11 s (bands at 86 k-points) to 18 s (bands at 320 k-points) on 16 vCPUs (AMD EPYC), summing to 73 s.", "BoltzTraP2, band interpolation and Boltzmann transport (12 atoms, 4 bands, 598 irreducible k-points): 6 s on 4 vCPUs (Intel Xeon).", "Together these used 20 vCPU-minutes."]}}